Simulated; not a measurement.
{"material": "amorphous Ta₇₆Nb₂₄ oxide", "nominal_atomic_percent": {"Nb": 6.86, "O": 71.43, "Ta": 21.71}, "how_its_cells_were_made": "The learned potential PET-MAD-S 1.6 cooled 6 melts of about 98 atoms (starting temperature 3900 to 4300 K) at 86 to 95 K/ps, with its pressure corrected to DFT's, to 45% of their starting temperature, and then to 300 K in a few ps. VASP, in r²SCAN+rVV10 without spin, then relaxed each glass's atoms and volume at 0 K. Springs kept the hot anions from pairing. So fast a quench leaves more disorder than a real glass has, and the composition may really crystallise or unmix.", "cell": "Number 2 of 6. One cell's values scatter about the glass's.", "atoms_in_the_cell": {"Nb": 7, "O": 70, "Ta": 21}, "structure": {"method": "A learned potential's quench, last relaxed in r²SCAN+rVV10 by our DFT code.", "cubic_cell_side_angstrom": 11.235, "positions_angstrom": {"Nb": [[0.11, 6.42, 10.57], [4.5, 3.04, 3.46], [6.72, 9.81, 5.84], [5.73, 6.36, 4.78], [2.01, 5.64, 4.36], [9.44, 9.55, 7.17], [7.34, 7.42, 1.58]], "O": [[0.69, 4.83, 3.29], [0.08, 8.32, 10.2], [3.14, 2.31, 10.87], [8.64, 9.58, 5.48], [4.4, 4.08, 1.71], [5.39, 1.06, 0.31], [2.88, 6.53, 2.73], [8.99, 7.32, 2.31], [4.65, 9.3, 0.38], [0.83, 0.75, 2.8], [4.96, 3.93, 10.05], [0.58, 7.35, 3.72], [2.35, 11.14, 7.35], [5.2, 10.53, 6.75], [4.48, 10.85, 2.68], [8.89, 3.39, 9.94], [10.23, 1.88, 7.8], [6.63, 1.84, 9.44], [2.13, 9.55, 2.92], [1.36, 4.93, 10.87], [10.86, 10.78, 6.92], [3.17, 1.89, 2.65], [6.02, 8.41, 4.91], [6.13, 2.3, 3.03], [5.16, 4.66, 4.18], [4.43, 2.16, 5.23], [8.9, 0.84, 10.11], [7.28, 5.55, 0.65], [0.64, 11.18, 9.4], [7.82, 3.16, 7.22], [8.88, 5.77, 7.31], [9.48, 0.62, 3.16], [5.2, 8.74, 9.14], [10.51, 4.18, 6.32], [2.65, 9.36, 9.5], [10.92, 10.53, 0.73], [10.42, 7.98, 6.9], [7.4, 7.86, 10.81], [8.41, 2.91, 4.52], [9.73, 5.87, 4.73], [6.85, 9.18, 1.93], [6.9, 3.23, 0.51], [7.35, 0.43, 1.74], [2.76, 3.93, 4.62], [9.65, 4.63, 1.97], [6.98, 0.21, 4.7], [9.71, 5.75, 10.81], [1.17, 2.52, 8.94], [2.26, 8.13, 0.35], [4.35, 0.09, 9.29], [1.51, 2.09, 6.34], [7.29, 5.53, 5.26], [6.93, 10.57, 10.67], [9.05, 9.4, 9.09], [9.01, 2.2, 1.14], [8.12, 0.19, 7.45], [5.43, 6.47, 6.89], [4.83, 6.55, 0.12], [7.29, 8.9, 7.47], [3.31, 6.7, 9.07], [3.18, 4.66, 7.13], [6.19, 6.71, 2.87], [0.23, 6.87, 1.31], [3.7, 6.55, 5.11], [1.27, 6.14, 6.02], [3.24, 8.44, 7.02], [0.23, 5.99, 8.67], [4.02, 2.31, 8.0], [0.31, 2.23, 0.56], [2.32, 11.0, 0.54]], "Ta": [[3.64, 6.55, 7.14], [7.78, 1.4, 3.57], [5.66, 10.55, 1.27], [3.9, 7.94, 10.4], [8.69, 4.13, 0.36], [7.49, 1.35, 0.02], [5.45, 4.73, 0.36], [3.19, 2.92, 6.41], [1.72, 7.83, 2.24], [1.48, 3.06, 10.64], [8.64, 4.29, 5.97], [10.61, 0.88, 1.66], [1.1, 9.88, 10.59], [4.69, 1.84, 9.73], [8.47, 1.73, 8.38], [2.59, 0.1, 2.32], [0.66, 0.97, 7.68], [10.7, 6.05, 6.98], [10.39, 6.02, 3.03], [7.21, 9.13, 9.51], [3.74, 10.06, 7.88]]}}, "density": {"method": "The volume that VASP's r²SCAN+rVV10 gave after the learned potential's quench.", "known_error": "It was 4% from the measured density (root mean square) in 45 oxide glasses and dense films.", "g_per_cm3": 6.52}, "thermal_conductivity": {"method": "Calculated by the harmonic theory of Allen and Feldman, in r²SCAN+rVV10 without spin, by our plane-wave PAW DFT code. That relaxed the cell's atoms again at its volume, to 0.003 eV/Å, and found its force constants by perturbation theory, at 500 eV and Γ. They were interpolated to 4×4×4 wavevectors, with the long-ranged forces of the Born charges. A mode's diffusivity sums its couplings to the others by the heat flux, and we gave that sum's delta function a Gaussian's standard deviation of 1.1 meV, which is four spacings of the lower half of the modes. The modes have Bose–Einstein statistics, and the structure is frozen at every temperature. Anharmonicity, the long free paths of sound waves, any electrons' heat and a film's interfaces are left out.", "known_error": "It usually reads low, and it failed its check on films. For about 55 bulk oxide glasses at room temperature, it gave a median 0.8 of the measured value, and 0.65 to 1.1 for eight in ten. About a quarter of those were measured as diffusivities, which we multiplied by our own heat capacities. For 19 oxide and nitride films the median was 0.8 too, but that range was 0.5 to 1.6, and it predicted the changes between one laboratory's films no better than assuming none. In–Zn and In–Ga–Zn oxides read 0.45 to 0.75, and no oxide of Hf or Zr could be checked. Other temperatures are nearly unchecked, and the cold values can be much lower still, as Si₃N₄'s was at 100 K.", "cautions": ["Some of these results are doubtful; see the notes after them."], "at_300_k_w_per_m_k": 0.659, "along_x_y_and_z_at_300_k_w_per_m_k": [0.666, 0.711, 0.6], "by_temperature_w_per_m_k": {"100 K": 0.351, "150 K": 0.47, "200 K": 0.553, "250 K": 0.614, "300 K": 0.659, "400 K": 0.719, "500 K": 0.755, "600 K": 0.777}, "notes_on_the_results": {"cautions": ["In this cell, some interpolated modes away from Γ are imaginary, and are left out."]}}, "dielectric_response": {"method": "Perturbation theory in r²SCAN+rVV10 by our DFT code, on a shifted 2×2×2 mesh, with the ions' part from the harmonic modes at Γ. One soft mode can dominate that part in a cell.", "known_error": "These weren't themselves checked against measurements. In 356 oxide cells both constants were a median 2% above those of a method in VASP, whose static constant erred by about 25% against measured oxides. That one was 1.6 to 1.8 times too high for five of nine films with much La or Zr, and only 0.4 to 0.6 of the four highest measured constants, those of Nb₂O₅, SrTa₂O₆, LaLuO₃ and a bismuth borate.", "electronic_dielectric_constant": 4.29, "static_dielectric_constant": 21.0, "mean_born_charges_e": {"Nb": 6.63, "O": -2.52, "Ta": 6.21}}, "run_times": ["r²SCAN+rVV10 relaxation, perturbation theory with a field and Allen–Feldman sums in our DFT code (98 atoms): 474 s on 16 vCPUs (AMD EPYC)."]}